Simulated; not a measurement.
{"formula": "C14H11BrClNO", "space_group": "P-1", "property": "band gap", "method": {"name": "HSE06, without phonons or spin–orbit coupling, but for the values that name the coupling", "program": "dft", "known_error": ""}, "notes": ["Coordinates of k are in the reciprocal axes of the conventional cell."], "structure": {"cell": {"a": 7.953, "b": 8.452, "c": 11.2, "alpha": 74.21, "beta": 71.5, "gamma": 63.47}, "sites": [["C", "2i", -0.0068, 0.3075, 0.4311], ["C", "2i", 0.0506, 0.7019, 0.7702], ["C", "2i", 0.0785, 0.1215, 0.2354], ["C", "2i", 0.0902, 0.6097, 0.6723], ["C", "2i", 0.1251, 0.1288, 0.4363], ["C", "2i", 0.1714, 0.0328, 0.3363], ["C", "2i", 0.2136, 0.043, 0.5437], ["C", "2i", 0.2448, 0.5, 0.0576], ["C", "2i", 0.3498, 0.4836, 0.2522], ["C", "2i", 0.3553, 0.398, 0.1596], ["C", "2i", 0.4266, 0.8809, 0.7432], ["C", "2i", 0.4358, 0.7951, 0.6491], ["C", "2i", 0.4514, 0.3886, 0.3466], ["C", "2i", 0.4691, 0.2149, 0.1637], ["H", "2i", 0.0413, 0.6209, 0.4917], ["H", "2i", 0.1194, 0.6362, 0.8495], ["H", "2i", 0.0971, 0.5877, 0.097], ["H", "2i", 0.1645, 0.1216, 0.6203], ["H", "2i", 0.2401, 0.4089, 1.0069], ["H", "2i", 0.2661, 0.6264, 0.2501], ["H", "2i", 0.3128, 0.5854, -0.0122], ["H", "2i", 0.3453, 0.8318, 0.4199], ["H", "2i", 0.343, 0.0232, 0.7427], ["H", "2i", 0.4455, 0.4557, 0.4187], ["H", "2i", 0.4743, 0.1455, 0.0932], ["O", "2i", 0.2976, 0.8644, 0.338], ["N", "2i", 0.3433, 0.8814, 0.5478], ["Br", "2i", 0.1344, 0.9971, 0.1013], ["Cl", "2i", 0.2462, 0.3854, 0.6846]], "relaxed_in": "r²SCAN+rVV10", "starting_structure": "a measured one from the Crystallography Open Database"}, "values": {"band_gap_eV": 2.92, "gap_type": "direct", "valence_top_at": "Γ", "conduction_bottom_at": "Γ", "least_direct_gap_eV": 2.92, "band_gap_with_spin_orbit_eV": 2.92}, "ground_state": {"method": "r²SCAN+rVV10", "program": "dft", "energy_above_hull_meV_per_atom": 256, "band_gap_eV": 2.27, "magnetic_order": "none"}, "notes_on_the_results": {"notes": ["The valence bands are as high at a point near k = (−0.17, 0.25, 0.33), to within 0.01 eV.", "Spin–orbit coupling doesn't change the gap in r²SCAN on this structure, and so is taken not to change HSE06's.", "The remaining notes are on the crystal's structure and ground state.", "Its volume ends 7% smaller than in the measured structure from which it began. The calculation leaves out thermal and zero-point expansion."]}, "run_times": {"this_property": ["HSE06 single point with band energies (58 atoms, 18 k-points, bands at 7 k-points): 50 s on 32 vCPUs (Intel Xeon).", "r²SCAN single point, 2 runs (58 atoms): 8 s (18 k-points) and 15 s (75 k-points) on 16 vCPUs (AMD EPYC).", "r²SCAN single point with band energies, 2 runs (58 atoms, 18 k-points): 11 s (bands at 53 k-points) and 12 s (bands at 31 k-points) on 16 vCPUs (AMD EPYC).", "r²SCAN+SOC single point with band energies (58 atoms, 18 k-points, with a search for the band edges over many further k-points): 25 s on 16 vCPUs (AMD EPYC).", "Together these used 46 vCPU-minutes.", "Of these, the runs added for a study of the band edges with spin–orbit coupling (methods run: r²SCAN, r²SCAN+SOC) used 19 vCPU-minutes.", "A calculation may also rest on runs that weren't added for it."]}}